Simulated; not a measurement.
{"title": "A matched pair for the selective deposition of TaN: Ta(NMe₂)₅, with AcOH as the inhibitor, on TaN(100) and on SiO₂", "precursor": "Ta(NMe₂)₅ [pentakis(dimethylamido)tantalum]", "inhibitor": "AcOH [acetic acid]", "co-reactant": "NH₃ [ammonia]", "series": ["Selective deposition: each precursor, after AcOH [acetic acid], on two surfaces. The first is bare cubic TaN(100), distorted, and the second is amorphous SiO₂ with 4.1 OH per nm²", "Selective deposition: Ta(NMe₂)₅ [pentakis(dimethylamido)tantalum], after each inhibitor, on two surfaces. The first is bare cubic TaN(100), distorted, and the second is amorphous SiO₂ with 4.1 OH per nm²"], "method": "Plane-wave PAW DFT, on periodic slabs. Learned potentials quenched any glass and proposed the poses and paths, and r²SCAN+rVV10 refined the lowest, so it gives the structures, bond lengths and charges. The other functionals' energies are single points on those structures, with hybrids only where the slab has a gap. A lower pose or path may exist, and only a few sorts of first reaction were searched. On a layer those were up to three sorts at what is left of the surface, and one attack on the inhibitor.", "known_errors": "Such calculations failed our test of whether they predict a measured selectivity. A kinetic rule, which we fixed beforehand, turned their energies into a call of growth on one surface, on the other, or with no selectivity. It was right for 22 of 50 published cases (44%), where always saying “no selectivity” is right for 25. Of the 25 selective cases it got 6 and had 3 backwards, and it called 9 of the other 25 selective. Where all the functionals agreed it was right for 19 of 38. On 24 further cases it got 11, as does that same guess. This tests the slabs, the energies and that rule together, and says nothing of any one energy's accuracy. The simpler comparisons of rates that are given here weren't tested themselves, and neither they nor the methods' agreement should be read as a forecast of whether or where a film grows. Each surface is one small, ideal patch, which is taken to stay as it is. A rate is that of the most reactive site that was found, however scarce, so a face with few such sites can seem as reactive as one with many. Steps, grain boundaries, dirt, later reactions, the precursor's decomposition in the gas and the growth of nuclei are left out, so a ratio of first steps' rates isn't a film's selectivity. This method's transition states missed our check against measurements: r²SCAN+rVV10 put 18 of 19, mostly of small molecules on silicon and metals, lower against the gas than experiments do, and was off by 0.38 eV on average (76% of their mean size, or 3.7 decades in a rate at 250 °C), and rev-vdW-DF2 by 0.30 eV (59%). A second check judged r²SCAN+rVV10's mean errors by pass marks that we fixed beforehand. Its measurements are mostly of small molecules, and its desorptions mostly of weakly bound ones, near 200 K. The 55 free-energy barriers to desorption from metals were 22% off, mostly too high, which passes, but is no better than guessing one value for all (rev-vdW-DF2 was 30% off, mostly too low, and misses). Without Au and Ag r²SCAN+rVV10's error is 32%, which would miss. The 31 on bare oxides and graphite were 18% off, which passes (rev-vdW-DF2 was 29% off, and misses). The 20 prefactors of desorption were 1.5 decades off, mostly too high, which only just passes, but is no better than guessing one value for all. The 16 free-energy barriers to a first reaction on metals were 26% off, mostly too low, which misses (rev-vdW-DF2 was 26% off, mostly too low, and misses). The 14 free-energy barriers to a layer's decomposition on metals were 51% off, mostly too high, which misses, and is no better than guessing one value for all (rev-vdW-DF2 was 50% off, and misses). The worst was four times too high, in a perfect layer that left its fragments no free site, and 3 more layers gave no value. The 10 chances that a precursor reacts at a collision were 4.2 decades off, too high in 8, which misses, and is no better than guessing one value for all (rev-vdW-DF2 was 4.0 decades off, too high in 8, and misses). About half of those references are our estimates from the dose that saturates a face, whereas the calculation is for its best site. The 12 chances that H₂ or CH₄ reacts at a collision with a metal were 1.6 decades off, too high in 12, which passes (rev-vdW-DF2 was 1.0 decades off, too high in 10, and passes). The 43 full layers' densities were 27% off, which misses. On metals the outcome was right for 42 of 43 molecules that react on heating, and 18 of 27 that leave whole, which misses. Another 5 of its slowest cases hadn't ended. No rate was checked for a precursor of Mo, Ru or Hf, on a native oxide, or for any precursor on a layer. The TaN(100) slab isn't in its lowest form. The values here count from the slab as it was prepared, unless they say otherwise. We didn't test whether a state has taken a lower form. Our TaN(100) has only three planes, which may be too few. The SiO₂ slab isn't in its lowest form. The values here count from the slab as it was prepared, unless they say otherwise.", "definitions": "Energies are electronic ones, in eV, with no zero-point term. A binding energy, a top and a reaction energy count from the surface and the molecule apart, and are negative where they lie lower. A reaction's top is its highest saddle, or what stands in for one, and its products may lie higher still. Its barrier is that top above the whole molecule's bound state, as it's given. No barrier was searched between that state and the gas or a path's start, so the desorption barrier is taken as the binding's size. A reaction's values are those of the site where its path was followed, and its product may lie lower at another. A table of the fastest reaction's rates takes each method's own fastest at each temperature. But on a layer each reaction's way in from the gas was followed too, and gives the top where it's the harder step. A layer's loss counts from the intact layer, with any co-reactant apart. It's that of one of the better-held molecules, so a weaker one may go sooner, and the last ones later. A method that has no value for it is given r²SCAN+rVV10's in the fates. Those and the uptakes are a freshly dosed layer's, before any co-reactant. A star marks what is bound to the surface, and ·H a molecule or ligand that has taken up a hydrogen.", "rates": {"about": "Rates are by transition-state theory, from each named method's energies on r²SCAN+rVV10's structures, with a value for each temperature. The spread is the range of the methods' logarithms. rev-vdW-DF2 and optB88-vdW are close kin, so their agreement shows little. Gases are ideal, with their translation, rigid rotation, symmetry number and spin. Calculated vibrations are r²SCAN+rVV10's harmonic ones, of the whole molecule and of the surface's light atoms that it engages. A small imaginary one counts as real, and any under 50 cm⁻¹ is raised to that. Estimated vibrations come from a rule of ours, which turns a gas's rigid motions into soft vibrations and is fitted to calculated ones, so their prefactors are only typical ones. On 919 calculated states, most of them outside that fit, it misses the free energy's thermal part by 12% on average (about 13-fold in a rate at 280 °C), and by far more with bulky ligands, so it's shifted to match a like calculated state where there is one. For a bulky precursor that is bonded or reacting on an insulator's layer, that shift instead comes from fits of ours to how tightly its structure is held, made on about 4,000 calculated states. With each face left out in turn, they miss those states' thermal part by 5% on average (about threefold in a rate at 250 °C). They're less sure in the most crowded states, and at a top that is no saddle. On a conductor's layer the same fits are used, and are less sure, since they were made on insulators. They're corrected there by half of their mean miss on the clean face, for that precursor or else for others. Every site is taken to cover 0.2 nm², to match the calculated one, to ignore its neighbours and to trap each molecule that strikes it while it's empty. Desorption follows from that by detailed balance. “At once” marks a constant over kT/h, about 10¹³ s⁻¹, where this theory fails and no spread is given. A reaction's rate is how fast an unreacted site is converted for good, if that were its only reaction. A product can fall back until its by-product leaves, or until a further step uses it up, which is assumed to take a second. Only the time that a site spends unreacted is counted, so a rate can exceed that step's. A layer's group that leaves as a molecule counts as lost only once it's in the gas. An H atom that splits off an arriving molecule on a metal is assumed not to return. The rate includes the wait for a molecule, so it can't exceed the collisions, and methods that all reach that limit may still differ on the barrier. Tunnelling, other conformers and a weakly bound molecule's free gliding are left out, so the spread isn't the whole error. These are single steps on an ideal face, and not rates of growth.", "celsius": [150, 250, 350], "pressures_Pa": {"precursor": 10, "inhibitor": 100, "co-reactant": 100}}, "surfaces": {"TaN(100)": {"is": "bare cubic TaN(100), distorted", "note": "Real cubic TaN has vacancies. This perfect, thin slab distorts, which lifts one top N in four and lowers the energy by about 0.17 eV for each top Ta. That pattern is this cell's, not a measured one, and an adsorbate can change it.", "work_function_eV": {"r²SCAN+rVV10": 3.34}}, "SiO₂": {"is": "amorphous SiO₂ with 4.1 OH per nm²", "note": "This is one patch of 1.5 nm² of one glass, whose sites differ from each other and from other patches'. It has strained small rings, and hollows about 5 Å deep.", "slab's_band_edges_from_the_vacuum_eV": {"r²SCAN+rVV10": {"highest_filled": -8.15, "lowest_empty": -1.93}, "HSE06-D3(BJ)": {"highest_filled": -9.09, "lowest_empty": -1.75}}}}, "precursor_on_the_clean_surfaces": {"TaN(100)": {"cell": "1.54 nm², 96 atoms before the gas, 3×3 k-points and 510 eV", "doubts": ["Some of these results are doubtful; see the notes after them."], "whole_molecule": {"held_by": "1 bond between its Ta and the face's N and 3 bonds between its N and the face's Ta", "shortest_distances_Å": {"its Ta to the face's N": 1.99, "its N to the face's Ta": 2.21}, "its_most_stretched_bond": "Ta–N, by 21%", "bader_charge_of_the_bound_molecule_e": -0.54, "binding_energy_eV": {"r²SCAN+rVV10": -3.36, "rev-vdW-DF2": -2.42, "optB88-vdW": -2.8, "spread": "0.94 eV (28%)"}, "vibrations": "calculated", "desorption": {"log10_prefactor_per_second_at_250_C": 23.8, "log10_rate_constant_per_second": {"r²SCAN+rVV10": [-14.8, -7.4, -2.4], "rev-vdW-DF2": [-3.5, 1.7, 5.3], "optB88-vdW": [-8.1, -2.0, 2.2], "spread": [11.3, 9.1, 7.7]}}}, "fastest_reaction_by_r²SCAN+rVV10_at_250_C": {"equation": "Ta(NMe₂)₅ → Ta(NMe₂)₄* + NMe₂*", "doubts": ["Some of these results are doubtful; see the notes after them."], "sort": "scission of its Ta–NMe₂ bond", "lengths_at_its_top_Å": {"Ta–N, parting": 3.96}, "bader_charge_of_the_gas's_atoms_at_its_end_e": -0.87, "reaction_energy_eV": {"r²SCAN+rVV10": -5.32, "rev-vdW-DF2": -4.28, "optB88-vdW": -4.69, "spread": "1.04 eV (20%)"}, "vibrations": "calculated", "log10_prefactor_per_second_at_250_C": 14.4, "notes_on_the_results": {"doubts": ["One of its bonds parts where no saddle was located, so its saddle is that of another stage."]}}, "notes_on_the_results": {"doubts": ["The face has rearranged under the bound molecule, in that 2 of its Ta–N bonds parted. The binding includes that, and no barrier to it was searched for.", "The bound molecule has a bond far longer than in the gas (Ta–N, by 21%), so it's only loosely called whole.", "The single point of the bound molecule has a force of 0.13 eV/Å, where the run that made its structure had 0.03. That run had no spin, and the single point has moments.", "The program warned of the electronic state or energy of the bound molecule (changed order)."]}}, "SiO₂": {"cell": "1.45 nm², 101 atoms before the gas, 1×1 k-points and 540 eV", "whole_molecule": {"held_by": "2 hydrogen bonds between its N and the face's H", "shortest_distances_Å": {"its N to the face's H": 1.66}, "its_most_stretched_bond": "Ta–N, by 6%", "bader_charge_of_the_bound_molecule_e": 0.17, "binding_energy_eV": {"r²SCAN+rVV10": -1.24, "rev-vdW-DF2": -1.12, "optB88-vdW": -1.49, "HSE06-D3(BJ)": -1.28, "ωB97M-V": -1.2, "spread": "0.37 eV (30%)"}, "vibrations": "calculated", "desorption": {"log10_prefactor_per_second_at_250_C": 19.8, "log10_rate_constant_per_second": {"r²SCAN+rVV10": [5.8, 8.5, 10.3], "rev-vdW-DF2": [7.3, 9.7, 11.3], "optB88-vdW": [2.9, 6.1, 8.3], "HSE06-D3(BJ)": [5.3, 8.1, 10.0], "ωB97M-V": [6.3, 8.9, 10.6], "spread": [4.4, 3.6, 3.0]}}}, "fastest_reaction_by_r²SCAN+rVV10_at_250_C": {"equation": "O–H* + Ta(NMe₂)₅ → O–Ta(NMe₂)₄* + HNMe₂", "doubts": ["Some of these results are doubtful; see the notes after them."], "sort": "exchange of its NMe₂ with the face's O–H", "lengths_at_its_top_Å": {"O–H, parting": 1.13, "H–N, forming": 1.36, "Ta–O, forming": 3.22}, "reaction_energy_with_the_by_product_in_the_gas_eV": {"r²SCAN+rVV10": -1.57, "rev-vdW-DF2": -1.45, "optB88-vdW": -1.75, "HSE06-D3(BJ)": -1.73, "ωB97M-V": -1.64, "spread": "0.30 eV (19%)"}, "vibrations": "calculated", "log10_prefactor_per_second_at_250_C": 12.9, "notes_on_the_results": {"doubts": ["Another proposed path, which might be lower, came to nothing in DFT."]}}}}, "inhibitor_on_the_clean_surfaces": {"SiO₂": {"cell": "1.45 nm², 101 atoms before the gas, 1×1 k-points and 540 eV", "whole_molecule": {"held_by": "2 hydrogen bonds between its O and the face's H and 1 hydrogen bond between its H and the face's O", "shortest_distances_Å": {"its O to the face's H": 1.74, "its H to the face's O": 1.82}, "bader_charge_of_the_bound_molecule_e": 0.03, "binding_energy_eV": {"r²SCAN+rVV10": -1.1, "rev-vdW-DF2": -1.05, "optB88-vdW": -1.18, "HSE06-D3(BJ)": -1.12, "ωB97M-V": -1.06, "spread": "0.13 eV (12%)"}, "vibrations": "calculated", "desorption": {"log10_prefactor_per_second_at_250_C": 17.8, "log10_rate_constant_per_second": {"r²SCAN+rVV10": [5.9, 8.2, 9.7], "rev-vdW-DF2": [6.5, 8.7, 10.1], "optB88-vdW": [4.9, 7.4, 9.0], "HSE06-D3(BJ)": [5.7, 8.0, 9.6], "ωB97M-V": [6.4, 8.6, 10.0], "spread": [1.6, 1.3, 1.1]}}}, "fastest_reaction_by_r²SCAN+rVV10_at_250_C": {"equation": "OH* + AcOH → OAc* + H₂O", "sort": "condensation of its O–H with the face's O–H group", "lengths_at_its_top_Å": {"O–H, parting": 1.17, "Si–O, parting": 1.78, "H–O, forming": 1.22, "Si–O, forming": 1.84}, "reaction_energy_with_the_by_product_in_the_gas_eV": {"r²SCAN+rVV10": 0.02, "rev-vdW-DF2": 0.08, "optB88-vdW": -0.01, "HSE06-D3(BJ)": 0.03, "ωB97M-V": -0.02, "spread": "0.10 eV"}, "the_same_with_the_product_settled_to_a_lower_form_which_the_rates_do_not_use_eV": {"r²SCAN+rVV10": -0.14, "rev-vdW-DF2": -0.14, "optB88-vdW": -0.2, "HSE06-D3(BJ)": -0.17, "ωB97M-V": -0.16, "spread": "0.06 eV (43%)"}, "desorption_barrier_of_the_by_product_eV": {"r²SCAN+rVV10": 0.55, "rev-vdW-DF2": 0.53, "optB88-vdW": 0.59, "HSE06-D3(BJ)": 0.54, "ωB97M-V": 0.48, "spread": "0.11 eV (20%)"}, "vibrations": "calculated", "log10_prefactor_per_second_at_250_C": 12.2}, "other_reactions": [{"equation": "AcOH → OAc* + H*, by O–H scission, opening one of the face's Si–O bonds", "doubts": ["Its top is the highest structure on the lowest way through all that DFT's search calculated, and may be no true saddle.", "Some of these results are doubtful; see the notes after them."], "r²SCAN+rVV10": {"reaction_energy_eV": -0.92}, "notes_on_the_results": {"doubts": ["At 250 °C its product mostly falls back.", "Its top has no imaginary vibration among the atoms that were moved, so it's very flat, or needs more of the face to move."]}}]}}, "inhibitor_layers": {"TaN(100)": {"form": "a layer of C₂H₃O₂ from AcOH, held by O–Ta bonds (AcOH → C₂H₃O₂* + ½ H₂)", "doubts": ["Some of these results are doubtful; see the notes after them."], "molecules_in_the_cell": 8, "molecules_per_nm2": 5.2, "height_Å": 4.0, "bonds_to_the_face": {"O–Ta": {"for_each_molecule": 2.0, "mean_Å": 2.13}}, "share_of_the_face_hidden_from_above": 0.83, "widest_opening_from_above_Å": 1.3, "widest_opening_with_one_missing_Å": 4.2, "energy_of_adding_the_first_eV": {"r²SCAN+rVV10": -3.33, "rev-vdW-DF2": -3.0, "optB88-vdW": -3.13, "spread": "0.33 eV (10%)"}, "loss_by_heat": {"equation": "C₂H₃O₂* → C₂H₃O* + O*", "doubts": ["An acid's layer on a metal may also decompose by C–H scission, which wasn't searched, and so may go far sooner than this.", "Some of these results are doubtful; see the notes after them."], "reaction_energy_eV": {"r²SCAN+rVV10": 1.81, "rev-vdW-DF2": 1.76, "optB88-vdW": 1.58, "spread": "0.23 eV (13%)"}, "vibrations": "calculated and estimated", "log10_rate_of_crossing_its_top_per_molecule_per_second": {"r²SCAN+rVV10": [-12.4, -7.4, -4.1], "rev-vdW-DF2": [-11.3, -6.5, -3.3], "optB88-vdW": [-9.8, -5.3, -2.3], "spread": [2.6, 2.1, 1.8]}, "notes_on_the_results": {"doubts": ["By r²SCAN+rVV10 at 250 °C its product mostly falls back, so its rate of crossing is an upper limit on its decomposing by this path.", "In C₂H₃O₂* → C₂H₃O* + O* nothing was followed to the gas. Its products lie where the path ended, which may be far above their lowest places. So the molecule may decompose nearly as fast as it crosses that top."]}}, "notes_on_the_results": {"doubts": ["The program warned of the clean slab (uncompensated moments).", "The program warned of the cell with 2 molecules (changed order).", "The program warned of the cell with 8 molecules (density in vacuum).", "The program warned of the cell with 9 molecules (density in vacuum).", "The metal is weakly magnetic at some coverages and not at others, which may be the functional's or the k-mesh's doing."]}}, "SiO₂": {"form": "a layer of C₂H₃O₂ from AcOH, held by O–Si bonds, in place of some of the face's OH (AcOH + OH* → C₂H₃O₂* + H₂O)", "molecules_in_the_cell": 5, "molecules_per_nm2": 3.4, "height_Å": 2.2, "bonds_to_the_face": {"O–Si": {"for_each_molecule": 1.0, "mean_Å": 1.65}}, "hydrogen_bonds": {"the face's O–H to its O": {"for_each_molecule": 0.2, "mean_Å": 1.73}}, "share_of_the_face_hidden_from_above": 0.6, "widest_opening_from_above_Å": 4.5, "widest_opening_with_one_missing_Å": 7.0, "face's_protons_left_in_the_cell": {"O–H": 1}, "energy_of_adding_the_first_eV": {"r²SCAN+rVV10": -0.14, "rev-vdW-DF2": -0.14, "optB88-vdW": -0.2, "HSE06-D3(BJ)": -0.17, "ωB97M-V": -0.16, "spread": "0.06 eV (43%)"}, "loss_by_heat": {"equation": "C₂H₃O₂* + H* → AcOH", "doubts": ["Some of these results are doubtful; see the notes after them."], "reaction_energy_with_the_by_product_in_the_gas_eV": {"r²SCAN+rVV10": 1.58, "rev-vdW-DF2": 1.35, "optB88-vdW": 1.54, "HSE06-D3(BJ)": 1.57, "ωB97M-V": 1.6, "spread": "0.25 eV (16%)"}, "vibrations": "calculated", "log10_rate_per_molecule_per_second": {"r²SCAN+rVV10": [0.2, 3.3, 5.2], "rev-vdW-DF2": [2.6, 4.8, 6.3], "optB88-vdW": [0.8, 3.9, 5.8], "HSE06-D3(BJ)": [0.0, 2.8, 4.6], "ωB97M-V": [0.0, 3.3, 5.2], "spread": [2.6, 2.0, 1.7]}, "notes_on_the_results": {"doubts": ["The step C₂H₃O₂* + H* → AcOH uses up a cell's 1 remaining acidic H, so by itself it can take at most 1 of its 5 molecules, and only thins the layer.", "The layer is crowded, in that its weakest molecule gains 0.3 eV less than a lone one in r²SCAN+rVV10. Any one molecule's loss can relieve that, so a fast loss may only thin the layer."]}}, "loss_by_NH₃": {"equation": "C₂H₃O₂* + NH₃ → AcOH + NH₂*", "doubts": ["Some of these results are doubtful; see the notes after them."], "reaction_energy_with_the_by_product_in_the_gas_eV": {"r²SCAN+rVV10": 0.49, "rev-vdW-DF2": 0.46, "optB88-vdW": 0.58, "HSE06-D3(BJ)": 0.49, "ωB97M-V": 0.52, "spread": "0.12 eV (24%)"}, "vibrations": "calculated", "log10_rate_per_molecule_per_second": {"r²SCAN+rVV10": [-2.1, -1.5, -1.1], "rev-vdW-DF2": [-2.5, -1.9, -1.4], "optB88-vdW": [-2.6, -1.9, -1.4], "HSE06-D3(BJ)": [-3.0, -2.2, -1.7], "ωB97M-V": [-3.7, -2.8, -2.2], "spread": [1.6, 1.3, 1.1]}, "notes_on_the_results": {"doubts": ["A stretch of its way has no located saddle, and a higher one may lie there.", "The layer is crowded, in that its weakest molecule gains 0.3 eV less than a lone one in r²SCAN+rVV10. Any one molecule's loss can relieve that, so a fast loss may only thin the layer."]}}}}, "precursor_on_a_full_layer": {"TaN(100)": {"cell": "1.54 nm², with 152 atoms in the slab and its layer, 3×3 k-points and a cutoff of 540 eV", "whole_molecule": {"held_by": "no bond or hydrogen bond, going by distances", "shortest_distances_Å": {"its C to an inhibitor's H": 2.62}, "height_of_its_Ta_above_the_undisturbed_layer's_highest_heavy_atom_Å": 4.1, "bader_charge_of_the_bound_molecule_e": 0.01, "binding_energy_eV": {"r²SCAN+rVV10": -0.6, "rev-vdW-DF2": -0.47, "optB88-vdW": -0.76, "spread": "0.29 eV (48%)"}, "vibrations": "estimated", "desorption": {"log10_rate_constant_per_second": {"r²SCAN+rVV10": ["at once", "at once", "at once"], "rev-vdW-DF2": ["at once", "at once", "at once"], "optB88-vdW": [11.9, "at once", "at once"]}}}}, "SiO₂": {"note": "These take the layer as given, though r²SCAN+rVV10 doesn't show it to stay at 150 or 250 or 350 °C.", "cell": "1.45 nm², with 126 atoms in the slab and its layer, 1×1 k-points and a cutoff of 540 eV", "whole_molecule": {"held_by": "bonding of its Ta to an inhibitor's O", "shortest_distances_Å": {"its Ta to an inhibitor's O": 2.48}, "height_of_its_Ta_above_the_undisturbed_layer's_highest_heavy_atom_Å": 1.0, "bader_charge_of_the_bound_molecule_e": 0.01, "binding_energy_eV": {"r²SCAN+rVV10": -0.79, "rev-vdW-DF2": -0.59, "optB88-vdW": -1.04, "HSE06-D3(BJ)": -0.7, "ωB97M-V": -0.9, "spread": "0.45 eV (57%)"}, "vibrations": "estimated", "desorption": {"log10_rate_constant_per_second": {"r²SCAN+rVV10": [11.6, "at once", "at once"], "rev-vdW-DF2": ["at once", "at once", "at once"], "optB88-vdW": [8.6, 10.7, 12.2], "HSE06-D3(BJ)": [12.7, "at once", "at once"], "ωB97M-V": [10.2, 12.1, "at once"]}}}, "fastest_reaction_by_r²SCAN+rVV10_at_250_C": {"equation": "O–H* + Ta(NMe₂)₅ → O–Ta(NMe₂)₄* + HNMe₂", "sort": "exchange of its NMe₂ with the face's O–H", "lengths_at_its_top_Å": {"O–H, parting": 2.17, "H–N, forming": 1.01, "Ta–O, forming": 2.58}, "reaction_energy_with_the_by_product_in_the_gas_eV": {"r²SCAN+rVV10": -0.19, "rev-vdW-DF2": 0.06, "optB88-vdW": -0.35, "HSE06-D3(BJ)": -0.03, "ωB97M-V": -0.35, "spread": "0.41 eV (216%)"}, "vibrations": "calculated and estimated", "log10_prefactor_per_second_at_250_C": 11.0, "notes_on_the_results": {"doubts": ["In DFT its products didn't keep the equation's bonds while they lay together on the surface, so only their energy apart is given."]}}}}, "precursor_on_a_layer_with_one_molecule_missing": {"TaN(100)": {"cell": "1.54 nm², with 145 atoms in the slab and its layer, 3×3 k-points and a cutoff of 540 eV", "whole_molecule": {"held_by": "no bond or hydrogen bond, going by distances", "shortest_distances_Å": {"its H to the face's Ta": 2.75}, "height_of_its_Ta_above_the_undisturbed_layer's_highest_heavy_atom_Å": 1.9, "bader_charge_of_the_bound_molecule_e": 0.0, "binding_energy_eV": {"r²SCAN+rVV10": -1.21, "rev-vdW-DF2": -0.92, "optB88-vdW": -1.36, "spread": "0.44 eV (36%)"}, "vibrations": "estimated", "desorption": {"log10_prefactor_per_second_at_250_C": 19.6, "log10_rate_constant_per_second": {"r²SCAN+rVV10": [6.6, 9.1, 10.8], "rev-vdW-DF2": [10.0, 11.8, 13.1], "optB88-vdW": [4.7, 7.6, 9.5], "spread": [5.3, 4.2, 3.6]}}}}, "SiO₂": {"note": "These take the layer as given, though r²SCAN+rVV10 doesn't show it to stay at 150 or 250 or 350 °C.", "cell": "1.45 nm², with 121 atoms in the slab and its layer, 1×1 k-points and a cutoff of 540 eV", "whole_molecule": {"held_by": "no bond or hydrogen bond, going by distances", "shortest_distances_Å": {"its H to the face's Si": 2.98}, "height_of_its_Ta_above_the_undisturbed_layer's_highest_heavy_atom_Å": 0.9, "bader_charge_of_the_bound_molecule_e": 0.03, "binding_energy_eV": {"r²SCAN+rVV10": -0.81, "rev-vdW-DF2": -0.72, "optB88-vdW": -1.13, "HSE06-D3(BJ)": -0.89, "ωB97M-V": -0.9, "spread": "0.41 eV (51%)"}, "vibrations": "estimated", "desorption": {"log10_prefactor_per_second_at_250_C": 19.6, "log10_rate_constant_per_second": {"r²SCAN+rVV10": [11.3, 12.9, "at once"], "rev-vdW-DF2": [12.4, "at once", "at once"], "optB88-vdW": [7.5, 9.9, 11.4], "HSE06-D3(BJ)": [10.4, 12.2, "at once"], "ωB97M-V": [10.2, 12.0, "at once"], "spread": [4.9, null, null]}}}, "other_reactions": [{"equation": "[C₂H₃O₂]* + Ta(NMe₂)₅ → NMe₂* + [C₂H₃O₂]Ta(NMe₂)₄, where the inhibitor's group is in square brackets", "doubts": ["Some of these results are doubtful; see the notes after them."], "r²SCAN+rVV10": {"reaction_energy_with_the_by_product_in_the_gas_eV": -0.79}, "notes_on_the_results": {"doubts": ["Its saddle wasn't followed down to the reactants and the products.", "The surface without what leaves was built afresh from the undisturbed layer, which gave a lower form than the search's own. No path to that form was searched."]}}]}}, "comparison": {"about": "These are calculated steps on ideal slabs, and no forecast of whether or where a film grows, even where the methods agree. A rule that we built on such steps called 22 of 50 published cases of selective deposition rightly (44%), where always saying “no selectivity” gets 25. What follows comes from the same states as the rates above. The precursor's uptake is how often an empty site gains it for at least a second. Where the bound molecule stays that long, every collision is assumed to count, less any that a calculated saddle before that state turns back. Otherwise it's the collisions times the chance of its likeliest reaction that leaves its central atom there. It has a range where a product can fall back or carry that atom off, or where the whole molecule, if it ignored its neighbours, would fill most sites but leaves within a second, as the further step that uses that state up takes a second or no time. Where r²SCAN+rVV10 has a by-product leave within that second, its calculated exit is the further step, and gives no range. By our own criterion the inhibitor stays where a lone molecule takes the layer's form within 100 s at 100 Pa, and then can't return to the gas within a second. A form that loses an H to a metal, or an acidic one to a bare metallic nitride's N or a metal's adsorbed O (whose hop to the metal is assumed), stays instead unless it's over 0.2 eV uphill in free energy, with that H adsorbed or gone as H₂ at 0.1 Pa, and always where we lack the H's energy. The layer is then taken to be complete, unless heat removes one of its molecules, or takes one over the top of a scission on a metal (other than a β hydrogen's), within a second, which may only thin it, and the precursor then has no rate. Nor has it where a form that wouldn't last crosses such a top, or loses one of two fragments other than H, sooner than it returns to the gas. Otherwise, where no form stays the surface is taken to be clean, though a few molecules may still break there, and where only another form does, whose layer wasn't calculated, the precursor has no rate. A layer is full by our own cut-off on what a further molecule gains, and a missing molecule's site is as it was before the inhibitor came. Further bonds, cross-links and reactions of a molecule's leftover ligands are left out, and only a few sorts of loss were searched. A form that has given off a by-product is assumed not to return, though on a hydroxylated oxide it might, by taking a neighbouring OH's proton.", "the_inhibitor's_fate": {"TaN(100)": {"note": "These leave out a possible way of decomposing, which wasn't searched.", "r²SCAN+rVV10": ["stays", "stays", "stays"], "rev-vdW-DF2": ["stays", "stays", "stays"], "optB88-vdW": ["stays", "stays", "stays"]}, "SiO₂": {"r²SCAN+rVV10": ["is thinned by heat", "is thinned by heat", "is thinned by heat"], "rev-vdW-DF2": ["is thinned by heat", "is thinned by heat", "is thinned by heat"], "optB88-vdW": ["is thinned by heat", "is thinned by heat", "is thinned by heat"], "HSE06-D3(BJ)": ["stays", "is thinned by heat", "is thinned by heat"], "ωB97M-V": ["is thinned by heat", "is thinned by heat", "is thinned by heat"]}}, "log10_of_the_precursor's_uptake_on_TaN(100)_over_that_on_SiO₂": {"without the inhibitor": {"r²SCAN+rVV10": [0.0, 0.0, 0.0], "rev-vdW-DF2": [0.0, 0.0, 0.0], "optB88-vdW": [0.0, 0.0, 0.0], "spread": [0.0, 0.0, 0.0]}}, "at_250_C": {"the inhibitor": "By r²SCAN+rVV10, on TaN(100) the inhibitor stays, and on SiO₂ it is thinned by heat. On TaN(100) the layer may decompose far sooner than calculated, by a scission that wasn't searched. On TaN(100) no rate is given for the layer's loss by NH₃. On SiO₂ heat removes a better-held molecule of the layer in about 10^-3 s (C₂H₃O₂* + H* → AcOH, +1.6 eV), but that uses up the acidic H, and so only thins it. What that leaves can differ from the calculated gap. On SiO₂ NH₃ removes a better-held molecule of the layer in very roughly 10^2 s (C₂H₃O₂* + NH₃ → AcOH + NH₂*, +0.5 eV), which may only thin it, as it's crowded. What that leaves can differ from the calculated gap. The film's own surface is like TaN(100), so in this model further doses of the inhibitor would fare on the film as they do there.", "without the inhibitor": "By r²SCAN+rVV10, on TaN(100) the precursor binds by 3.4 eV and stays, and is assumed to be taken up at every collision, which is an upper limit, as any barrier on its way in is left out. On TaN(100) its bound state already has a bond far longer than in the gas, and so is partly reacted. On TaN(100) the face has to rearrange to reach its bound state. On SiO₂ the precursor is taken up by reacting (O–H* + Ta(NMe₂)₅ → O–Ta(NMe₂)₄* + HNMe₂), at about 10^4 s⁻¹. Its calculated uptake is within tenfold on the two by all 3 methods. It's over 1 s⁻¹ on both by all 3 methods."}}}